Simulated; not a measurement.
{"formula": "Ga1.5B0.5Se3", "space_group": "Cc", "property": "random alloy", "of": {"alloy": "(Ga1-xBx)2Se3", "x": 0.25}, "method": {"name": "r²SCAN on a special quasirandom cell of 100 atoms, at 0 K and without the entropy of mixing; the gap is HSE06's without spin–orbit coupling, self-consistent on one k-point, plus what a dense mesh adds in the end members, and with degenerate band edges averaged", "program": "The DFT code, and icet 4.0 for the arrangement", "known_error": "In our tests on 150 semiconductors to which it gave 1 to 4 eV, HSE06 missed the measured gap by 0.3 eV on average, and was up to about 1 eV too narrow in ionic ones; in 15 alloys, mostly of tetrahedral semiconductors, its bowing was 0.2 eV off on average."}, "notes": ["A point with no name holds a band edge of an end member, and in the alloy may lie on a valley's slope.", "The gap with spin–orbit coupling is HSE06's, less the 0.05 eV that the coupling takes from the end members' gaps in r²SCAN, in proportion.", "The distances are means over each shared site's 4 nearest atoms.", "B is spread evenly over 2 kinds of site, though real atoms may prefer one.", "Coordinates of k are in the reciprocal axes of the conventional cell."], "caution": "Some of these results are doubtful; see the notes after them.", "values": {"band_gap_eV": 2.16, "band_gap_with_spin_orbit_eV": 2.11, "gap_type": null, "valence_top_at": "Γ", "conduction_bottom_at": "Γ", "gaps_to_the_conduction_edge_at_other_points_eV": {"near k = (0.36, 1, −0.37)": 2.19, "zone-boundary point k = (0.5, 0.5, −0.5)": 2.43, "zone-boundary point k = (0, 1, 0)": 2.59}, "bowing_at_this_x_eV": 0.14, "end_members_gaps_in_this_structure_eV": {"Ga2Se3": 2.11, "B2Se3": 1.99}, "mixing_energy_meV_per_atom": 26.4, "interaction_parameter_eV_per_shared_site": 0.352, "formation_energy_eV_per_atom": -0.53, "density_g_per_cm3": 4.98, "volume_Å3_per_atom": 23.14, "volume_above_vegards_law_percent": 0.5, "mean_nearest_neighbour_distances_Å": {"Ga–Se": 2.43, "B–Se": 2.11}}, "structure": {"cell": {"a": 6.526, "b": 11.519, "c": 6.482, "beta": 108.23}, "sites": [[{"Ga": 0.75, "B": 0.25}, "4a", 0, 0.0851, 0], [{"Ga": 0.75, "B": 0.25}, "4a", 0.0316, 0.2497, 0.5032], ["Se", "4a", 0.1378, 0.4116, 0.3685], ["Se", "4a", 0.1464, 0.2533, 0.888], ["Se", "4a", 0.1557, 0.078, 0.3828]], "relaxed_in": "r²SCAN", "starting_structure": "one between the relaxed Ga2Se3 and B2Se3, both begun in the structure of Ga2Se3, which is a measured one from the Crystallography Open Database"}, "ground_state": {"method": "r²SCAN", "program": "dft", "energy_above_hull_meV_per_atom": 50}, "notes_on_the_results": {"notes": ["The direct and indirect gaps are too close to tell which is the smaller.", "The bowing is of the gap at Γ, which is 2.11 eV in Ga2Se3 and 2.41 in B2Se3.", "Among measured and predicted phases the hull is of Ga2Se3 (Cc), BSe2 (P2_1/c) and BSe (C2/m), and lies 24 meV per atom below the end members in this structure, from which the mixing energy is taken.", "The structure is the supercell's average, in Ga2Se3's symmetry, and the atoms lie up to 0.51 Å from its sites. A learned potential took the relaxation's first steps, and DFT finished it.", "The formation energy is relative to α-rhombohedral B, α-Ga and trigonal Se."]}, "run_times": {"this_property": ["r²SCAN single point, 2 runs (10 atoms): 22 s (36 k-points, spin-polarised) and 80 s (180 k-points) on 4 vCPUs.", "r²SCAN relaxation (10 atoms, 36 k-points, 5 steps): 20 s on 4 vCPUs (Intel Xeon 6975P-C).", "r²SCAN single point with band energies, 2 runs (10 atoms, 36 k-points): 6 s (bands at 5 k-points) and 14 s (bands at 68 k-points) on 4 vCPUs (AMD EPYC).", "The learned potential PET-MAD, first guess at the structure, which DFT may not use (10 atoms): 14 s on 4 vCPUs (AMD EPYC).", "r²SCAN single point, 4 runs (10 atoms): from 15 s (80 k-points) to 26 s (240 k-points) on 4 vCPUs, summing to 90 s.", "r²SCAN relaxation (10 atoms, 60 k-points, 6 steps): 30 s on 4 vCPUs (Intel Xeon).", "r²SCAN relaxation (100 atoms, 2×2×2 k-mesh, 6 steps): 4.6 min on 16 vCPUs (Intel Xeon).", "r²SCAN single point with band energies, 4 runs (10 atoms): from 6 s (10 k-points, bands at 5 k-points) to 36 s (60 k-points, bands at 94 k-points) on 4 vCPUs (Intel Xeon), summing to 64 s.", "r²SCAN single point with band energies (100 atoms, 1 k-point, bands at 6 k-points): 36 s on 16 vCPUs (AMD EPYC).", "The learned potential PET-MAD, relaxations of the shaken end members, with the choice of their supercell (100 atoms): 48 s on 4 vCPUs (AMD EPYC).", "HSE06 single point with band energies, 4 runs (10 atoms, bands at 5 k-points): from 16 s (10 k-points) to 89 s (36 k-points) on 16 vCPUs, summing to 2.3 min.", "icet and the learned potential PET-MAD, search for a special quasirandom structure, and its relaxation to start DFT from (100 atoms): 67 s on 4 vCPUs (AMD EPYC).", "r²SCAN+SOC single point with band energies, 2 runs (10 atoms, 10 k-points, bands at 5 k-points): 22 to 47 s each on 4 vCPUs (Intel Xeon).", "HSE06 single point with unfolded bands (100 atoms, 1 k-point, bands at 4 k-points): 37 min on 32 vCPUs (AMD EPYC).", "Together these used 22 vCPU-hours.", "Its runs, timed or not, include those on its pure end members."]}}